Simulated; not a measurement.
{"formula": "CsTlWS4", "space_group": "P2_1/m", "property": "effective masses", "method": {"name": "r²SCAN+rVV10 without spin–orbit coupling or phonons, as the bare bands' conductivity masses, averaged over each edge's carriers at 300 K", "program": "The DFT code and BoltzTraP2 26.3.1", "known_error": "In our tests against HSE06 with spin–orbit coupling, r²SCAN's mean masses were 8% off for the electrons of 12 semiconductors and 13% off for the holes of nine, which were mostly too light."}, "notes": ["A carrier's mass is the harmonic mean over directions.", "The distance to the next band is the least at one k-point, among the states within 0.1 eV of the edge.", "Spin–orbit coupling on its heavy atoms can change the masses markedly.", "Values are capped at 50 mₑ. A heavier mass is only rough, and the interpolation's noise can make it far too light.", "Coordinates of k are in the reciprocal axes of the conventional cell.", "The remaining notes are on the crystal's structure and ground state.", "The gap in r²SCAN+rVV10 is typically 20 to 30% too narrow, by our tests."], "caution": "The crystal's structure or ground state is in some doubt; see the notes after the results.", "structure": {"cell": {"a": 6.467, "b": 6.989, "c": 10.123, "beta": 112.26}, "sites": [["Cs", "2e", 0.0974, 0.25, 0.385], ["Tl", "2e", 0.2934, 0.25, 1.005], ["W", "2e", 0.6671, 0.25, 0.7729], ["S", "2e", 0.818, 0.25, 0.0095], ["S", "2e", 0.9413, 0.25, 0.6955], ["S", "4f", 0.5375, 0.4946, 0.3027]], "relaxed_in": "r²SCAN+rVV10", "starting_structure": "a calculated one from the Alexandria database"}, "values": {"electron_mass_mₑ": 1.7, "electron_masses_by_direction_mₑ": {"along b": 1.1, "along a": 1.5, "normal to the ab plane": 4.1}, "electron_density_of_states_mass_mₑ": 1.8, "effective_density_of_conduction_states_at_300_K_per_cm3": 6.2e+19, "conduction_bottom_at": "zone-boundary point k = (0, 0, 0.5)", "distance_to_the_next_conduction_band_eV": 0.12, "hole_mass_mₑ": 1.4, "hole_masses_by_direction_mₑ": {"along a": 0.77, "along b": 1.1, "normal to the ab plane": "over 50"}, "hole_density_of_states_mass_mₑ": 3.0, "effective_density_of_valence_states_at_300_K_per_cm3": 1.3e+20, "valence_top_at": "zone-boundary point k = (0.5, 0, 0)", "distance_to_the_next_valence_band_eV": 0.0}, "ground_state": {"method": "r²SCAN+rVV10", "program": "dft", "energy_above_hull_meV_per_atom": 0, "magnetic_order": "none"}, "notes_on_the_results": {"notes": ["Holes, whose edge lies at the zone-boundary point k = (0.5, 0, 0): 0.77 mₑ along a, 1.12 along b and 74 normal to the ab plane, with a harmonic mean of 1.36. Their density-of-states mass, with all bands and valleys, is 3.05 mₑ. At the edge's own wavevector, the next band lies 0.02 eV lower. Among the states within 0.1 eV of the edge, that vertical distance falls to zero.", "The remaining notes are on the crystal's structure and ground state.", "The crystal's relaxation moved far from the starting structure."]}, "run_times": {"this_property": ["r²SCAN+rVV10 single point with band energies, 5 runs (14 atoms, 24 k-points): from 11 s (bands at 45 k-points) to 37 s (bands at 320 k-points) on 16 vCPUs (Intel Xeon), summing to 2.1 min.", "BoltzTraP2, band interpolation and Boltzmann transport (14 atoms, 9 bands, 529 irreducible k-points): 6 s on 4 vCPUs (Intel Xeon).", "Together these used 34 vCPU-minutes."]}}